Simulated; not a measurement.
{"series": "Ions by the loss of X from In(O)X, in the gas", "what_changes": "the ligand X", "about": "These values are gathered from the members' own records, and the series may have further members that aren't given here. A pair of members is compared in the methods that have both. The methods disagree on it if two put it in opposite orders, each by more than any stated margin, and it's otherwise too close to tell if one is within that margin. Signs are counted likewise. A percentage is null where the mean size is within the margin. Agreement between methods doesn't show that they're right.", "quantities": [{"quantity": "the threshold at 0 K of dissociative attachment, with the electron on what is lost, in eV", "methods_and_checks": ["A threshold is the least energy that an electron has to bring for the parts at rest, with no barrier or resonance calculated, and a negative one means that the step gives out energy. Single points in PySCF, in a triple-zeta basis with diffuse functions (quadruple zeta for CCSD(T)), on ωB97X-D3(BJ) structures, with a shared spin–orbit shift and, unless the value is vertical, zero-point energy. A member may never have been made. Each ion has the lowest form that any start reached. Other isomers weren't searched for, and may lie lower. Thresholds of attachment aren't checked against measurements."], "members": [{"member": "e⁻ + In(O)H → InO + H⁻ (X = H)", "ωB97M-V": 1.6, "PBE0-D3(BJ)": 1.73, "r²SCAN-D4": 1.85, "B2GP-PLYP-D3(BJ)": 2.0, "CCSD(T)": 1.86}, {"member": "e⁻ + In(O)Me → InO + CH3⁻ (X = Me)", "ωB97M-V": 2.09, "PBE0-D3(BJ)": 2.21, "r²SCAN-D4": 2.28, "B2GP-PLYP-D3(BJ)": 2.38, "CCSD(T)": 2.31}, {"member": "e⁻ + InOF → InO + F⁻ (X = F)", "ωB97M-V": 0.54, "PBE0-D3(BJ)": 0.6, "r²SCAN-D4": 0.82, "B2GP-PLYP-D3(BJ)": 0.7, "CCSD(T)": 0.77}, {"member": "e⁻ + InOCl → InO + Cl⁻ (X = Cl)", "ωB97M-V": -0.49, "PBE0-D3(BJ)": -0.38, "r²SCAN-D4": -0.25, "B2GP-PLYP-D3(BJ)": -0.22, "CCSD(T)": -0.22}, {"member": "e⁻ + InOBr → InO + Br⁻ (X = Br)", "ωB97M-V": -0.69, "PBE0-D3(BJ)": -0.58, "r²SCAN-D4": -0.44, "B2GP-PLYP-D3(BJ)": -0.37, "CCSD(T)": -0.44}, {"member": "e⁻ + InOI → InO + I⁻ (X = I)", "ωB97M-V": -0.94, "PBE0-D3(BJ)": -0.81, "r²SCAN-D4": -0.69, "B2GP-PLYP-D3(BJ)": -0.53, "CCSD(T)": -0.68}, {"member": "e⁻ + InO(OH) → InO + OH⁻ (X = OH, hydroxo)", "ωB97M-V": 1.16, "PBE0-D3(BJ)": 1.26, "r²SCAN-D4": 1.41, "B2GP-PLYP-D3(BJ)": 1.35, "CCSD(T)": 1.36}], "agreement": {"margin": 0.05, "all methods": {"on_each_member's_sign": {"agree": 7, "disagree": 0}, "on_each_pair's_order": {"agree": 21, "disagree": 0}}, "PBE0-D3(BJ) against ωB97M-V": {"on_each_member's_sign": {"agree": 7, "disagree": 0}, "on_each_pair's_order": {"agree": 21, "disagree": 0}, "mean_difference": 0.109, "mean_absolute_difference_as_percent_of_the_mean_size": 10.1, "mean_absolute_difference_in_changes_between_members_as_percent_of_their_mean_size": 1.8}, "r²SCAN-D4 against ωB97M-V": {"on_each_member's_sign": {"agree": 7, "disagree": 0}, "on_each_pair's_order": {"agree": 21, "disagree": 0}, "mean_difference": 0.244, "mean_absolute_difference_as_percent_of_the_mean_size": 22.8, "mean_absolute_difference_in_changes_between_members_as_percent_of_their_mean_size": 1.9}, "B2GP-PLYP-D3(BJ) against ωB97M-V": {"on_each_member's_sign": {"agree": 7, "disagree": 0}, "on_each_pair's_order": {"agree": 21, "disagree": 0}, "mean_difference": 0.291, "mean_absolute_difference_as_percent_of_the_mean_size": 27.2, "mean_absolute_difference_in_changes_between_members_as_percent_of_their_mean_size": 8.0}, "CCSD(T) against ωB97M-V": {"on_each_member's_sign": {"agree": 7, "disagree": 0}, "on_each_pair's_order": {"agree": 21, "disagree": 0}, "mean_difference": 0.241, "mean_absolute_difference_as_percent_of_the_mean_size": 22.5, "mean_absolute_difference_in_changes_between_members_as_percent_of_their_mean_size": 2.1}}}, {"quantity": "the threshold at 0 K of dissociative ionisation, in eV", "methods_and_checks": ["A threshold is the least energy that an electron has to bring for the parts at rest, with no barrier or resonance calculated, and a negative one means that the step gives out energy. Single points in PySCF, in a triple-zeta basis with diffuse functions (quadruple zeta for CCSD(T)), on ωB97X-D3(BJ) structures, with a shared spin–orbit shift and, unless the value is vertical, zero-point energy. A member may never have been made. Each ion has the lowest form that any start reached. Other isomers weren't searched for, and may lie lower. The check that follows covers only the members that are marked as within it. On 16 measured thresholds of dissociative ionisation (of halomethanes, three hydrides and three carbonyls), ωB97M-V is off by a mean of 0.25 eV (2.1%), which passes the limit of 3% that was set beforehand, as do its trends."], "members": [{"member": "e⁻ + In(O)H → InO⁺ (as loosely held pieces) + H + 2 e⁻ (X = H)", "note": "InO⁺ has 1 stretched or broken In–O bond (2.92 Å). Without the long bond, its pieces are In (Hirshfeld charge +0.88) and O (Hirshfeld charge +0.12). So this value isn't comparable with an intact ion's.", "ωB97M-V": 11.28, "PBE0-D3(BJ)": 11.2, "r²SCAN-D4": 11.66, "B2GP-PLYP-D3(BJ)": 11.33, "CCSD(T)": 11.43}, {"member": "e⁻ + In(O)Me → InO⁺ (as loosely held pieces) + CH3 + 2 e⁻ (X = Me)", "note": "InO⁺ has 1 stretched or broken In–O bond (2.92 Å). Without the long bond, its pieces are In (Hirshfeld charge +0.88) and O (Hirshfeld charge +0.12). So this value isn't comparable with an intact ion's. CCSD(T) is unsure, since its triples move it by 0.62 eV for this value.", "ωB97M-V": 11.06, "PBE0-D3(BJ)": 11.02, "r²SCAN-D4": 11.28, "B2GP-PLYP-D3(BJ)": 11.14, "CCSD(T)": 11.2}, {"member": "e⁻ + InOF → InO⁺ (as loosely held pieces) + F + 2 e⁻ (X = F)", "note": "InO⁺ has 1 stretched or broken In–O bond (2.92 Å). Without the long bond, its pieces are In (Hirshfeld charge +0.88) and O (Hirshfeld charge +0.12). So this value isn't comparable with an intact ion's. CCSD(T) is unsure, since its triples move it by 0.63 eV for this value.", "ωB97M-V": 12.79, "PBE0-D3(BJ)": 12.7, "r²SCAN-D4": 13.24, "B2GP-PLYP-D3(BJ)": 12.87, "CCSD(T)": 12.96}, {"member": "e⁻ + InOCl → InO⁺ (as loosely held pieces) + Cl + 2 e⁻ (X = Cl)", "note": "InO⁺ has 1 stretched or broken In–O bond (2.92 Å). Without the long bond, its pieces are In (Hirshfeld charge +0.88) and O (Hirshfeld charge +0.12). So this value isn't comparable with an intact ion's. CCSD(T) is unsure, since its triples move it by 0.60 eV for this value.", "ωB97M-V": 12.01, "PBE0-D3(BJ)": 12.02, "r²SCAN-D4": 12.45, "B2GP-PLYP-D3(BJ)": 12.1, "CCSD(T)": 12.14}, {"member": "e⁻ + InOBr → InO⁺ (as loosely held pieces) + Br + 2 e⁻ (X = Br)", "note": "InO⁺ has 1 stretched or broken In–O bond (2.92 Å). Without the long bond, its pieces are In (Hirshfeld charge +0.88) and O (Hirshfeld charge +0.12). So this value isn't comparable with an intact ion's. CCSD(T) is unsure, since its triples move it by 0.61 eV for this value.", "ωB97M-V": 11.45, "PBE0-D3(BJ)": 11.56, "r²SCAN-D4": 12.01, "B2GP-PLYP-D3(BJ)": 11.67, "CCSD(T)": 11.67}, {"member": "e⁻ + InOI → InO⁺ (as loosely held pieces) + I + 2 e⁻ (X = I)", "note": "InO⁺ has 1 stretched or broken In–O bond (2.92 Å). Without the long bond, its pieces are In (Hirshfeld charge +0.88) and O (Hirshfeld charge +0.12). So this value isn't comparable with an intact ion's. CCSD(T) is unsure, since its triples move it by 0.62 eV for this value.", "ωB97M-V": 10.9, "PBE0-D3(BJ)": 11.04, "r²SCAN-D4": 11.44, "B2GP-PLYP-D3(BJ)": 11.2, "CCSD(T)": 11.1}, {"member": "e⁻ + InO(OH) → InO⁺ (as loosely held pieces) + OH + 2 e⁻ (X = OH, hydroxo)", "note": "InO⁺ has 1 stretched or broken In–O bond (2.92 Å). Without the long bond, its pieces are In (Hirshfeld charge +0.88) and O (Hirshfeld charge +0.12). So this value isn't comparable with an intact ion's. CCSD(T) is unsure, since its triples move it by 0.64 eV for this value.", "ωB97M-V": 11.78, "PBE0-D3(BJ)": 11.71, "r²SCAN-D4": 12.15, "B2GP-PLYP-D3(BJ)": 11.9, "CCSD(T)": 11.99}], "agreement": {"margin": 0.05, "all methods": {"on_each_member's_sign": {"agree": 7, "disagree": 0}, "on_each_pair's_order": {"agree": 20, "disagree": 1}}, "PBE0-D3(BJ) against ωB97M-V": {"on_each_member's_sign": {"agree": 7, "disagree": 0}, "on_each_pair's_order": {"agree": 20, "disagree": 0, "too_close_to_tell": 1}, "mean_difference": -0.00286, "mean_absolute_difference_as_percent_of_the_mean_size": 0.7, "mean_absolute_difference_in_changes_between_members_as_percent_of_their_mean_size": 14.3}, "r²SCAN-D4 against ωB97M-V": {"on_each_member's_sign": {"agree": 7, "disagree": 0}, "on_each_pair's_order": {"agree": 20, "disagree": 1}, "mean_difference": 0.423, "mean_absolute_difference_as_percent_of_the_mean_size": 3.6, "mean_absolute_difference_in_changes_between_members_as_percent_of_their_mean_size": 17.7}, "B2GP-PLYP-D3(BJ) against ωB97M-V": {"on_each_member's_sign": {"agree": 7, "disagree": 0}, "on_each_pair's_order": {"agree": 20, "disagree": 1}, "mean_difference": 0.134, "mean_absolute_difference_as_percent_of_the_mean_size": 1.2, "mean_absolute_difference_in_changes_between_members_as_percent_of_their_mean_size": 13.3}, "CCSD(T) against ωB97M-V": {"on_each_member's_sign": {"agree": 7, "disagree": 0}, "on_each_pair's_order": {"agree": 21, "disagree": 0}, "mean_difference": 0.174, "mean_absolute_difference_as_percent_of_the_mean_size": 1.5, "mean_absolute_difference_in_changes_between_members_as_percent_of_their_mean_size": 5.7}}}, {"quantity": "the threshold at 0 K of dissociative attachment, with the electron on what remains, in eV", "methods_and_checks": ["A threshold is the least energy that an electron has to bring for the parts at rest, with no barrier or resonance calculated, and a negative one means that the step gives out energy. Single points in PySCF, in a triple-zeta basis with diffuse functions (quadruple zeta for CCSD(T)), on ωB97X-D3(BJ) structures, with a shared spin–orbit shift and, unless the value is vertical, zero-point energy. A member may never have been made. Each ion has the lowest form that any start reached. Other isomers weren't searched for, and may lie lower. Thresholds of attachment aren't checked against measurements."], "members": [{"member": "e⁻ + In(O)H → InO⁻ + H (X = H)", "ωB97M-V": 0.27, "PBE0-D3(BJ)": 0.26, "r²SCAN-D4": 0.29, "B2GP-PLYP-D3(BJ)": 0.11, "CCSD(T)": 0.17}, {"member": "e⁻ + In(O)Me → InO⁻ + CH3 (X = Me)", "ωB97M-V": 0.05, "PBE0-D3(BJ)": 0.08, "r²SCAN-D4": -0.09, "B2GP-PLYP-D3(BJ)": -0.07, "CCSD(T)": -0.06}, {"member": "e⁻ + InOF → InO⁻ + F (X = F)", "ωB97M-V": 1.78, "PBE0-D3(BJ)": 1.76, "r²SCAN-D4": 1.87, "B2GP-PLYP-D3(BJ)": 1.65, "CCSD(T)": 1.7}, {"member": "e⁻ + InOCl → InO⁻ + Cl (X = Cl)", "ωB97M-V": 1.0, "PBE0-D3(BJ)": 1.08, "r²SCAN-D4": 1.08, "B2GP-PLYP-D3(BJ)": 0.88, "CCSD(T)": 0.88}, {"member": "e⁻ + InOBr → InO⁻ + Br (X = Br)", "ωB97M-V": 0.44, "PBE0-D3(BJ)": 0.63, "r²SCAN-D4": 0.64, "B2GP-PLYP-D3(BJ)": 0.46, "CCSD(T)": 0.41}, {"member": "e⁻ + InOI → InO⁻ + I (X = I)", "ωB97M-V": -0.12, "PBE0-D3(BJ)": 0.1, "r²SCAN-D4": 0.07, "B2GP-PLYP-D3(BJ)": -0.02, "CCSD(T)": -0.16}, {"member": "e⁻ + InO(OH) → InO⁻ + OH (X = OH, hydroxo)", "ωB97M-V": 0.77, "PBE0-D3(BJ)": 0.78, "r²SCAN-D4": 0.78, "B2GP-PLYP-D3(BJ)": 0.69, "CCSD(T)": 0.73}], "agreement": {"margin": 0.05, "all methods": {"on_each_member's_sign": {"agree": 5, "disagree": 2}, "on_each_pair's_order": {"agree": 20, "disagree": 1}}, "PBE0-D3(BJ) against ωB97M-V": {"on_each_member's_sign": {"agree": 5, "disagree": 1, "too_close_to_tell": 1}, "on_each_pair's_order": {"agree": 20, "disagree": 0, "too_close_to_tell": 1}, "mean_difference": 0.0714, "mean_absolute_difference_as_percent_of_the_mean_size": 12.6, "mean_absolute_difference_in_changes_between_members_as_percent_of_their_mean_size": 14.7}, "r²SCAN-D4 against ωB97M-V": {"on_each_member's_sign": {"agree": 5, "disagree": 1, "too_close_to_tell": 1}, "on_each_pair's_order": {"agree": 20, "disagree": 1}, "mean_difference": 0.0643, "mean_absolute_difference_as_percent_of_the_mean_size": 16.5, "mean_absolute_difference_in_changes_between_members_as_percent_of_their_mean_size": 17.9}, "B2GP-PLYP-D3(BJ) against ωB97M-V": {"on_each_member's_sign": {"agree": 5, "disagree": 0, "too_close_to_tell": 2}, "on_each_pair's_order": {"agree": 20, "disagree": 0, "too_close_to_tell": 1}, "mean_difference": -0.07, "mean_absolute_difference_as_percent_of_the_mean_size": 16.5, "mean_absolute_difference_in_changes_between_members_as_percent_of_their_mean_size": 13.8}, "CCSD(T) against ωB97M-V": {"on_each_member's_sign": {"agree": 6, "disagree": 0, "too_close_to_tell": 1}, "on_each_pair's_order": {"agree": 21, "disagree": 0}, "mean_difference": -0.0743, "mean_absolute_difference_as_percent_of_the_mean_size": 11.7, "mean_absolute_difference_in_changes_between_members_as_percent_of_their_mean_size": 5.8}}}]}